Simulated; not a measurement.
{"property": "adsorption energy", "adsorbate": "Ni(dmamp)2", "adsorbate_name": "bis(1-dimethylamino-2-methyl-2-propoxo)nickel", "adsorbate_formula": "C12H28N2NiO2", "surface": "bare Cu(111)", "series": ["Adsorption of compounds of Ni on bare Cu(111), changing the ligands", "Adsorption of the compounds M(dmamp)2 on bare Cu(111), changing the central atom M", "Adsorption of Ni(dmamp)2 on the metals, nitrides and oxides that meet in selective deposition, changing the surface"], "definition": "The energy of the slab with one adsorbate, less those of the relaxed clean slab and the free adsorbate, so that a negative one means binding. It has no zero-point, thermal or spin–orbit term.", "method": "Plane-wave PAW DFT, with a dipole correction and Gaussian smearing of 0.2 eV, extrapolated to none. r²SCAN+rVV10 relaxed the slabs at a cutoff of 570 eV with a shifted 2×2 mesh, and their energies are single points with a shifted 3×3 mesh. rev-vdW-DF2 and vdW-DF2 each relaxed the lowest structure and its references again, with no search of its own (so a looser form may be lower in it) and with the slab scaled to its own lattice, at 510 eV (570 for vdW-DF2). The free adsorbate is in a box, at Γ with 0.01 eV of smearing, relaxed from a conformer that the learned potential OrbMol chose. The DFT code's cutoffs are the middle of a smooth edge, and its single points have its search for lower electronic states. The slab's runs have no spin, and that with the adsorbate was tested for a magnetic state.", "slab": "The slab was cut from the bulk crystal, with 4 atomic layers. The lowest 2 are held at the bulk's places. Its pattern was then repeated in a wider cell. Its cell has 108 Cu, and one adsorbate on one side, which is 0.67 per nm².", "search": "The learned potential PET-MAD with D3 and another learned potential proposed poses from 240 starts and 48 further moves. DFT took a few steps in 10 trials, and went on to relax 3. The search was for the whole molecule, and didn't look for its reactions, whose products may lie much lower. Starts were put in contact, so a barrier may lie between the gas and a structure here.", "known_errors": "Against 16 measured energies of NH₃ and small organic molecules on Cu, Ag, Au and Pt, r²SCAN+rVV10 failed our check. It missed them by 0.22 eV on average (31% of their mean), always binding too strongly, and changes between like cases by 0.22 eV (42%). The other methods' errors in the energies were 11% in rev-vdW-DF2, 34% in vdW-DF2 and 55% in RPBE (4 cases). None of those adsorbates had Ni. Against the RPA on its own structures, on Cu, Ru, Mo and TiN, r²SCAN+rVV10 bound molecules more strongly by 0.42 eV on average (44%, in 38 cases), and atoms and radicals by 0.45 eV (12%, in 17). rev-vdW-DF2 did so by 21% and 13%. In 70 random cases, two searches that were at least as thorough as this one differed by over 0.05 eV in five (by up to 1.2 eV, or about 50%), and in a sixth only one of them found a minimum with the molecule whole. So a lower structure is missed in a few per cent or more. In 25 cases, 1.3 to 2 times the area moved the energy by 0.02 eV on average (1%), and 0.19 at most. On ten metallic faces two more held layers moved CO's and O's energies by 0.06 eV on average (2%), and by 0.13 at most.", "doubts": ["Some of these results are doubtful; see the notes after them."], "adsorption_energy_eV": {"r²SCAN+rVV10": -1.79, "rev-vdW-DF2": -1.31, "vdW-DF2": -0.78}, "agreement": "The 3 functionals agree on the sign. They span 1.01 eV, or 56% of r²SCAN+rVV10's value.", "in_r²SCAN+rVV10": {"geometry": {"about": "A bond here is a distance within 0.4 Å of the sum of two covalent radii, or 0.3 Å with H.", "binding": "Its Ni is bonded to 2 Cu of the surface; 2 of its O are each bonded to 1 Cu of the surface; 1 of its N is bonded to 1 Cu of the surface. Within the adsorbate 2 Ni–N bonds opened.", "bonds_to_the_surface": {"adsorbate Ni (which had bonds to 2 N and 2 O) to surface Cu": {"ang": [2.4, 2.41], "bond_index_ICOBI": [0.25, 0.28]}, "adsorbate O (which had bonds to 1 C and 1 Ni) to surface Cu": {"ang": [1.97, 1.97], "bond_index_ICOBI": [0.19, 0.19]}, "adsorbate N (which had bonds to 3 C and 1 Ni) to surface Cu": {"ang": [2.25], "bond_index_ICOBI": [0.15]}}, "height_of_its_lowest_Ni_over_the_outermost_Cu_ang": 2.01, "its_most_changed_bonds_free_and_adsorbed_ang": {"Ni–N": [[1.922, 3.707], [1.922, 2.713]], "Ni–O": [[1.832, 1.867], [1.831, 1.845]], "C–O": [[1.399, 1.433], [1.399, 1.421]]}, "largest_move_in_the_slab_but_for_H_ang": {"Cu": 0.24}, "shortest_distance_to_its_periodic_images_ang": 3.95}, "parts_of_the_energy_eV": {"straining_the_slab": 0.24, "straining_the_adsorbate": 3.79, "between_its_periodic_images_without_the_slab": -0.02, "joining_the_two_in_those_shapes": -5.8}, "rVV10's_term_within_the_whole_eV": -1.25, "bader_charges_e": {"net_on_the_adsorbate's_atoms": -0.58, "at_its_closest_bonds_before_and_after": {"adsorbate Ni (which had bonds to 2 N and 2 O)": [0.94, 0.6], "adsorbate O (which had bonds to 1 C and 1 Ni)": [-1.12, -1.14], "adsorbate N (which had bonds to 3 C and 1 Ni)": [-0.99, -1.02], "surface Cu": [-0.03, -0.02]}}, "dipole_of_the_free_adsorbate_debye": 0.31, "work_function_clean_and_covered_eV": [4.94, 3.43], "d_band_centre_of_the_clean_site_from_the_fermi_level_eV": {"Cu": -2.6}, "other_relaxed_structures": [{"binding": "Its Ni is bonded to 2 Cu of the surface; 2 of its O are each bonded to 1 Cu of the surface. Within the adsorbate 2 Ni–N bonds opened.", "closest_bonds": ["adsorbate Ni (which had bonds to 2 N and 2 O) to surface Cu, 2.43 Å", "adsorbate Ni (which had bonds to 2 N and 2 O) to surface Cu, 2.43 Å"], "energy_from_the_same_zero_eV": -1.59}, {"binding": "Its H is near enough to the surface's Cu for a long or partial bond.", "closest_bonds": ["adsorbate H (which had bonds to 1 C) to surface Cu, 2.29 Å"], "energy_from_the_same_zero_eV": -1.27}], "structure": {"about": "In Å, from the slab's nearest atom, with z along the outward normal.", "cell_ang": [[13.081, 0.0, 0.0], [-6.541, 11.329, 0.0], [0.0, 0.0, 30.0]], "adsorbate": ["Ni -1.11 1.97 1.89", "O -2.33 3.35 1.91", "C -2.44 4.15 3.10", "C -3.33 5.35 2.83", "C -3.09 3.28 4.17", "C -1.04 4.66 3.45", "N -0.10 3.59 3.82", "C -0.04 3.45 5.27", "C 1.24 3.86 3.32", "H -2.86 6.05 2.13", "H -4.28 5.02 2.40", "H -3.54 5.89 3.75", "H -4.07 2.97 3.81", "H -2.50 2.38 4.35", "H -3.22 3.82 5.11", "H -0.67 5.16 2.55", "H -1.10 5.42 4.25", "H 0.27 4.40 5.74", "H -1.00 3.17 5.68", "H 0.69 2.69 5.55", "H 1.90 3.02 3.54", "H 1.22 3.98 2.23", "H 1.68 4.77 3.76", "O -0.03 0.44 1.92", "C 0.07 -0.47 3.01", "C -0.14 0.28 4.32", "C 1.49 -1.02 3.03", "C -0.87 -1.69 2.88", "N -2.25 -1.53 2.36", "C -2.95 -2.79 2.67", "C -3.00 -0.45 3.00", "H 0.63 1.04 4.40", "H -0.05 -0.40 5.17", "H -1.11 0.78 4.37", "H 1.63 -1.72 3.86", "H 2.21 -0.21 3.13", "H 1.71 -1.56 2.10", "H -0.40 -2.43 2.22", "H -0.92 -2.15 3.88", "H -3.96 -2.77 2.26", "H -3.00 -2.93 3.76", "H -2.41 -3.64 2.24", "H -3.01 -0.57 4.10", "H -2.58 0.52 2.74", "H -4.03 -0.47 2.63"], "nearest_atoms_of_the_slab": ["Cu 0.00 0.00 0.00", "Cu -2.20 3.82 0.00", "Cu -2.23 -1.29 0.12", "Cu 2.18 -1.27 -0.15", "Cu -2.19 6.33 -0.16", "Cu 0.01 2.57 -0.15", "Cu -0.01 -2.55 -0.16", "Cu -2.22 1.24 -0.12", "Cu -2.20 -3.81 -0.18", "Cu -4.42 -2.52 -0.16", "Cu -4.41 5.05 -0.15", "Cu 2.18 3.79 -0.14", "Cu 0.00 5.07 -0.14", "Cu -4.41 0.00 -0.14", "Cu -4.42 2.51 -0.13", "Cu -4.38 7.56 -0.15", "Cu 2.20 1.28 -0.13", "Cu -4.38 -5.03 -0.14", "Cu -0.03 -5.04 -0.13", "Cu -2.20 -6.30 -0.12", "Cu 4.34 -2.51 -0.13", "Cu -6.57 3.78 -0.12", "Cu -0.03 7.56 -0.12", "Cu 4.35 0.01 -0.13", "Cu -6.57 -1.25 -0.12"]}}, "as_the_other_functionals_relaxed_it": {"rev-vdW-DF2": {"lattice_longer_by_percent": 1.3, "bond_from_its_Ni_to_Cu_ang": 2.42}, "vdW-DF2": {"lattice_longer_by_percent": 5.4, "binding": "Its Ni is bonded to 2 Cu of the surface; 2 of its O are each bonded to 1 Cu of the surface. Within the adsorbate 2 Ni–N bonds opened.", "bond_from_its_Ni_to_Cu_ang": 2.52}}, "orbital_levels_from_the_vacuum_eV": {"about": "An empty level within 1.2 eV of the vacuum is left out.", "r²SCAN+rVV10": {"free_adsorbate": {"highest_filled": -3.37, "lowest_empty": -1.26}}}, "notes_on_the_results": {"doubts": ["It counts as whole, but has 2 Ni–N bonds stretched by over 18%, and so has gone part of the way to a reaction."]}, "runs_below": "They are those on the slab with its adsorbate, and any that ran out of memory. The references' had like inputs, and are left out with their warnings. The first steps were stopped after six on purpose, which the DFT code can call a failure.", "run_times": ["relaxations with a learned potential, and not DFT (153 atoms): 47 s on one shared H100.", "search for poses with the learned potential PET-MAD-S 1.6.0 and D3 (153 atoms): 2,616 s on 16 vCPUs (AMD EPYC).", "run in the DFT code that needed more memory, 9 runs: 37 to 607 s each on 8 vCPUs (AMD EPYC, Intel Xeon).", "r²SCAN+rVV10 first steps from several poses in the DFT code, 3 runs (153 atoms): 1,035 to 2,681 s each on 16 vCPUs (AMD EPYC).", "r²SCAN+rVV10 relaxation, 3 runs (153 atoms): 417 to 1,148 s each on 16 vCPUs (AMD EPYC).", "r²SCAN+rVV10 single point (153 atoms): 1,946 s on 32 vCPUs (AMD EPYC).", "r²SCAN+rVV10 single point, 2 runs (153 atoms): 571 to 997 s each on 16 vCPUs (AMD EPYC).", "rev-vdW-DF2 relaxation (153 atoms): 366 s on 16 vCPUs (AMD EPYC).", "rev-vdW-DF2 single point (153 atoms): 76 s on 32 vCPUs (AMD EPYC).", "vdW-DF2 relaxation (153 atoms): 753 s on 16 vCPUs (AMD EPYC).", "vdW-DF2 single point (153 atoms): 290 s on 32 vCPUs (Intel Xeon)."]}